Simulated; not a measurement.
{"series": "Permittivity and gap: Ruddlesden–Popper Sr₃M₂O₇, as a (001) film at +2% biaxial strain", "what_changes": "M", "about": "These values are gathered from the members' own records, and the series may have further members that aren't given here. A pair of members is compared in the methods that have both. The methods disagree on it if two put it in opposite orders, each by more than any stated margin, and it's otherwise too close to tell if one is within that margin. Signs are counted likewise. A percentage is null where the mean size is within the margin. Agreement between methods doesn't show that they're right.", "quantities": [{"quantity": "1000 over the static permittivity normal to the film", "methods_and_checks": [{"for": ["Hf", "Zr"], "about": "DFT in VASP at 0 K, in small ordered cells, from structures that the learned potential PET-MAD proposed. Each functional has its own relaxations. A ferroelectric cell's permittivity is that of one frozen domain. So a dopant or strain that makes it more polar can lower it here, and yet raise it at room temperature, by bringing the Curie point nearer. No such permittivity has a check against measurements. Of the checks against measurements that bear on such cells, r²SCAN+rVV10 passed 2 and missed 1, as the members' records say."}, {"for": ["Ti"], "about": "DFT in VASP at 0 K, in small ordered cells, from structures that the learned potential PET-MAD proposed. Each functional has its own relaxations. A ferroelectric cell's permittivity is that of one frozen domain. So a dopant or strain that makes it more polar can lower it here, and yet raise it at room temperature, by bringing the Curie point nearer. No such permittivity has a check against measurements. Of the checks against measurements that bear on such cells, r²SCAN+rVV10 passed 2 and missed 3, as the members' records say."}], "members": [{"member": "Hf", "note": "By formal charges, its ions' shifts give a polarisation in µC/cm² of 5.3 in r²SCAN+rVV10, 7.3 in PBEsol and 7.8 in the LDA. Its own record lists a doubt.", "r²SCAN+rVV10": 62.8, "PBEsol": 59.8, "LDA": 62.8}, {"member": "Ti", "note": "By formal charges, its ions' shifts give a polarisation in µC/cm² of 12.8 in r²SCAN+rVV10, 15.8 in PBEsol and 12 in the LDA. Its own record lists a doubt.", "r²SCAN+rVV10": 42.4, "PBEsol": 41.2, "LDA": 43.7}, {"member": "Zr", "note": "By formal charges, its ions' shifts give a polarisation in µC/cm² of 7.7 in r²SCAN+rVV10, 9.1 in PBEsol and 9.3 in the LDA. Its own record lists a doubt.", "r²SCAN+rVV10": 58.6, "PBEsol": 55.6, "LDA": 59.2}], "agreement": {"margin": 0.6, "all methods": {"on_each_member's_sign": {"agree": 3, "disagree": 0}, "on_each_pair's_order": {"agree": 3, "disagree": 0}}, "PBEsol against r²SCAN+rVV10": {"on_each_member's_sign": {"agree": 3, "disagree": 0}, "on_each_pair's_order": {"agree": 3, "disagree": 0}, "mean_difference": -2.4, "mean_absolute_difference_as_percent_of_the_mean_size": 4.4, "mean_absolute_difference_in_changes_between_members_as_percent_of_their_mean_size": 8.8}, "LDA against r²SCAN+rVV10": {"on_each_member's_sign": {"agree": 3, "disagree": 0}, "on_each_pair's_order": {"agree": 3, "disagree": 0}, "mean_difference": 0.633, "mean_absolute_difference_as_percent_of_the_mean_size": 1.2, "mean_absolute_difference_in_changes_between_members_as_percent_of_their_mean_size": 6.4}}}, {"quantity": "1000 over the mean static permittivity", "methods_and_checks": [{"for": ["Hf", "Zr"], "about": "DFT in VASP at 0 K, in small ordered cells, from structures that the learned potential PET-MAD proposed. Each functional has its own relaxations. A ferroelectric cell's permittivity is that of one frozen domain. So a dopant or strain that makes it more polar can lower it here, and yet raise it at room temperature, by bringing the Curie point nearer. No such permittivity has a check against measurements. Of the checks against measurements that bear on such cells, r²SCAN+rVV10 passed 2 and missed 1, as the members' records say."}, {"for": ["Ti"], "about": "DFT in VASP at 0 K, in small ordered cells, from structures that the learned potential PET-MAD proposed. Each functional has its own relaxations. A ferroelectric cell's permittivity is that of one frozen domain. So a dopant or strain that makes it more polar can lower it here, and yet raise it at room temperature, by bringing the Curie point nearer. No such permittivity has a check against measurements. Of the checks against measurements that bear on such cells, r²SCAN+rVV10 passed 2 and missed 3, as the members' records say."}], "members": [{"member": "Hf", "note": "By formal charges, its ions' shifts give a polarisation in µC/cm² of 5.3 in r²SCAN+rVV10, 7.3 in PBEsol and 7.8 in the LDA. Its own record lists a doubt.", "r²SCAN+rVV10": 32.1, "PBEsol": 31.8, "LDA": 35.9}, {"member": "Ti", "note": "By formal charges, its ions' shifts give a polarisation in µC/cm² of 12.8 in r²SCAN+rVV10, 15.8 in PBEsol and 12 in the LDA. Its own record lists a doubt.", "r²SCAN+rVV10": 10.2, "PBEsol": 14.0, "LDA": 9.7}, {"member": "Zr", "note": "By formal charges, its ions' shifts give a polarisation in µC/cm² of 7.7 in r²SCAN+rVV10, 9.1 in PBEsol and 9.3 in the LDA. Its own record lists a doubt.", "r²SCAN+rVV10": 30.4, "PBEsol": 28.5, "LDA": 33.4}], "agreement": {"margin": 0.5, "all methods": {"on_each_member's_sign": {"agree": 3, "disagree": 0}, "on_each_pair's_order": {"agree": 3, "disagree": 0}}, "PBEsol against r²SCAN+rVV10": {"on_each_member's_sign": {"agree": 3, "disagree": 0}, "on_each_pair's_order": {"agree": 3, "disagree": 0}, "mean_difference": 0.533, "mean_absolute_difference_as_percent_of_the_mean_size": 8.3, "mean_absolute_difference_in_changes_between_members_as_percent_of_their_mean_size": 26.0}, "LDA against r²SCAN+rVV10": {"on_each_member's_sign": {"agree": 3, "disagree": 0}, "on_each_pair's_order": {"agree": 3, "disagree": 0}, "mean_difference": 2.1, "mean_absolute_difference_as_percent_of_the_mean_size": 10.0, "mean_absolute_difference_in_changes_between_members_as_percent_of_their_mean_size": 19.6}}}, {"quantity": "the permittivity between fields of ±1 MV/cm normal to the film", "methods_and_checks": [{"for": ["Hf", "Zr"], "about": "DFT in VASP at 0 K, in small ordered cells, from structures that the learned potential PET-MAD proposed. Each functional has its own relaxations. For such cells it has no check against measurements."}, {"for": ["Ti"], "about": "DFT in VASP at 0 K, in small ordered cells, from structures that the learned potential PET-MAD proposed. Each functional has its own relaxations. Of the checks against measurements that bear on such cells, r²SCAN+rVV10 passed none and missed 1, as the members' records say."}], "members": [{"member": "Hf", "note": "Its own record lists a doubt.", "r²SCAN+rVV10": 15.9, "PBEsol": 16.7, "LDA": 15.9}, {"member": "Ti", "note": "Its own record lists a doubt.", "r²SCAN+rVV10": 23.6, "PBEsol": 24.3, "LDA": 22.9}, {"member": "Zr", "note": "Its own record lists a doubt.", "r²SCAN+rVV10": 17.1, "PBEsol": 17.9, "LDA": 16.9}], "agreement": {"margin": 0.7, "all methods": {"on_each_member's_sign": {"agree": 3, "disagree": 0}, "on_each_pair's_order": {"agree": 3, "disagree": 0}}, "PBEsol against r²SCAN+rVV10": {"on_each_member's_sign": {"agree": 3, "disagree": 0}, "on_each_pair's_order": {"agree": 3, "disagree": 0}, "mean_difference": 0.767, "mean_absolute_difference_as_percent_of_the_mean_size": 4.1, "mean_absolute_difference_in_changes_between_members_as_percent_of_their_mean_size": 1.3}, "LDA against r²SCAN+rVV10": {"on_each_member's_sign": {"agree": 3, "disagree": 0}, "on_each_pair's_order": {"agree": 3, "disagree": 0}, "mean_difference": -0.3, "mean_absolute_difference_as_percent_of_the_mean_size": 1.6, "mean_absolute_difference_in_changes_between_members_as_percent_of_their_mean_size": 9.1}}}, {"quantity": "the gap, in eV", "methods_and_checks": ["DFT in VASP at 0 K, in small ordered cells, from structures that the learned potential PET-MAD proposed. Each functional has its own relaxations, but for the hybrids and any G₀W₀, which are on the r²SCAN+rVV10 structures. Of the checks against measurements that bear on such cells, HSE06 passed 1 and missed none, as the members' records say."], "members": [{"member": "Hf", "note": "Its own record lists a doubt.", "r²SCAN+rVV10": 4.47, "PBEsol": 3.92, "LDA": 3.89, "HSE06": 5.54, "dielectric-dependent hybrid": 6.18}, {"member": "Ti", "note": "Its own record lists a doubt.", "r²SCAN+rVV10": 2.42, "PBEsol": 2.11, "LDA": 2.0, "HSE06": 3.55, "dielectric-dependent hybrid": 3.74}, {"member": "Zr", "note": "Its own record lists a doubt.", "r²SCAN+rVV10": 4.06, "PBEsol": 3.53, "LDA": 3.56, "HSE06": 5.12, "dielectric-dependent hybrid": 5.69}], "agreement": {"margin": 0.02, "all methods": {"on_each_member's_sign": {"agree": 3, "disagree": 0}, "on_each_pair's_order": {"agree": 3, "disagree": 0}}, "PBEsol against r²SCAN+rVV10": {"on_each_member's_sign": {"agree": 3, "disagree": 0}, "on_each_pair's_order": {"agree": 3, "disagree": 0}, "mean_difference": -0.463, "mean_absolute_difference_as_percent_of_the_mean_size": 12.7, "mean_absolute_difference_in_changes_between_members_as_percent_of_their_mean_size": 11.7}, "LDA against r²SCAN+rVV10": {"on_each_member's_sign": {"agree": 3, "disagree": 0}, "on_each_pair's_order": {"agree": 3, "disagree": 0}, "mean_difference": -0.5, "mean_absolute_difference_as_percent_of_the_mean_size": 13.7, "mean_absolute_difference_in_changes_between_members_as_percent_of_their_mean_size": 7.8}, "HSE06 against r²SCAN+rVV10": {"on_each_member's_sign": {"agree": 3, "disagree": 0}, "on_each_pair's_order": {"agree": 3, "disagree": 0}, "mean_difference": 1.09, "mean_absolute_difference_as_percent_of_the_mean_size": 29.8, "mean_absolute_difference_in_changes_between_members_as_percent_of_their_mean_size": 3.4}, "dielectric-dependent hybrid against r²SCAN+rVV10": {"on_each_member's_sign": {"agree": 3, "disagree": 0}, "on_each_pair's_order": {"agree": 3, "disagree": 0}, "mean_difference": 1.55, "mean_absolute_difference_as_percent_of_the_mean_size": 42.6, "mean_absolute_difference_in_changes_between_members_as_percent_of_their_mean_size": 19.0}}}]}